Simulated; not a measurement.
{"formula": "CaBiVO5", "space_group": "P2_1/c", "property": "orbital make-up of the electronic states", "method": {"name": "r²SCAN, with Löwdin's projections of the states", "program": "our DFT code", "known_error": "In our tests on 61 crystals, our DFT code and VASP agreed within 0.05 eV on a centre and 1 point on a share nine times in ten, but another choice of orbitals often changes a share by 10 to 60% of itself, and typically moves a centre by 0.1 eV, or by 0.3 for an early metal's d and 0.7 for a metal's p."}, "notes": ["Our DFT code projects the states on free atoms' orbitals, made orthogonal by Löwdin's method, and our own script averages over energy, so counts and shares are approximate.", "A shell's centre is the mean energy of the middle 80% of its filled states, over all its element's atoms, and its marks are the means around their 10% and 90% points. Its count includes its share of the bonds, so a formally empty shell has one too.", "What a shell has below the lowest energy that is counted, as in the 2s bands of N, O and F, is left out, so its count can be short.", "Energies are from the valence-band top, and states are counted down to −12 eV, or −17 for Bi 6s. A shell may have gaps between its marks, so its centre is a mean and needn't be a level. Weight in a distant band can pull a mark far out, and the centre too.", "The shares of the highest filled and the lowest empty state are means over any states that are degenerate with them. Those within 0.3 eV can differ, since a flatter band nearby can outweigh that state.", "The rest of the states lies in shells that aren't named, such as most elements' outer s, or in no orbital, as between the atoms. Most metals' empty p shells aren't projected on, so their neighbours' counts and shares take in part of that weight.", "The empty d shell of Ca is projected on for the shares, and not for the counts.", "The d shell of Ca is wide enough to take in part of the neighbours' states, so its weight in the filled states can be too high.", "These states are calculated without spin–orbit coupling, which would split Bi 6p.", "The remaining notes are on the crystal's structure and ground state.", "With spin–orbit coupling a gap in r²SCAN is usually too narrow, so it needn't be nearer the real one than the gap without."], "caution": "The crystal's structure or ground state is in some doubt; see the notes after the results.", "structure": {"cell": {"a": 5.708, "b": 11.815, "c": 8.127, "beta": 109.83}, "sites": [["Ca", "4e", 0.0469, 0.0898, 0.1883], ["Bi", "4e", 0.4597, 0.0917, 0.8295], ["V", "4e", 0.3296, 0.6449, 0.0231], ["O", "4e", 0.1863, 0.7267, 0.5012], ["O", "4e", 0.2548, 0.5595, 0.1745], ["O", "4e", 0.2738, 0.0232, 0.0139], ["O", "4e", 0.2574, 0.5759, 0.8257], ["O", "4e", 0.3657, 0.1764, 0.405]], "relaxed_in": "r²SCAN", "starting_structure": "a calculated one from the Alexandria database"}, "values": {"filled_shells": {"Bi 6s": {"electrons_per_atom": 1.7, "centre_eV": -7.67, "lower_mark_eV": -9.2, "upper_mark_eV": -0.7}, "Bi 6p": {"electrons_per_atom": 1.3, "centre_eV": -3.04, "lower_mark_eV": -4.2, "upper_mark_eV": -0.7}, "V 3d": {"electrons_per_atom": 2.9, "centre_eV": -3.15, "lower_mark_eV": -4.0, "upper_mark_eV": -1.9}, "O 2p": {"electrons_per_atom": 5.0, "centre_eV": -2.03, "lower_mark_eV": -3.7, "upper_mark_eV": -0.7}}, "shares_within_0.3_eV_of_the_valence_band_top_percent": {"O 2p": 73, "Bi 6s": 12, "Bi 6p": 9, "V 3d": 2, "Ca 3d": 1, "the rest": 2}, "shares_within_0.3_eV_of_the_conduction_band_bottom_percent": {"V 3d": 64, "O 2p": 20, "Bi 6p": 11, "Ca 3d": 2, "the rest": 4}, "shares_of_the_highest_filled_state_percent": {"O 2p": 76, "Bi 6s": 12, "Bi 6p": 8, "V 3d": 2, "Ca 3d": 1, "the rest": 2}, "shares_of_the_lowest_empty_state_percent": {"V 3d": 63, "O 2p": 16, "Bi 6p": 15, "Ca 3d": 2, "the rest": 4}}, "ground_state": {"method": "r²SCAN", "program": "our DFT code", "energy_above_hull_meV_per_atom": 28, "magnetic_order": "none"}, "notes_on_the_results": {"notes": ["The remaining notes are on the crystal's structure and ground state.", "The crystal lies 28 meV per atom above another structure of this formula, a measured one (COD 2002619) in space group Pbca.", "The ground state's band edges weren't searched for again with spin–orbit coupling, so its gap with that may be too wide.", "Without spin–orbit coupling, a wide gap in r²SCAN of an oxide of Bi is typically within about 10% of the measured edge of absorption."]}, "run_times": {"this_property": ["Our DFT code, r²SCAN single point with density of states, 2 runs (32 atoms, 60 k-points, 440-point k-mesh for the density of states): 97 s to 1.9 min each on 16 vCPUs (AMD EPYC).", "Of these, the runs added for the analysis of the shells (methods run: r²SCAN) used 26 vCPU-minutes.", "Of these, the runs added for the analysis of the band edges (methods run: r²SCAN) used 30 vCPU-minutes.", "A calculation may also rest on runs that weren't added for it."]}}